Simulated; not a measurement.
{"formula": "Mo2Co6P3", "space_group": "Pmmn", "property": "magnetic ground state among collinear orders", "method": {"name": "r²SCAN", "program": "dft", "known_error": "On metals of V to Ni other than oxides and halides in our tests, it told rightly whether a magnet has a net moment or is an antiferromagnet in 82 of 96, made strong magnets' net moments 14% too large on average, and gave moments to 13 of 22 that have no magnetic order. Its competing phases and elements may have used any of our builds. Put on one zero, their energies agreed within 0.13 meV per atom in nine of ten, but about one magnetic run in fifty ended in another state."}, "notes": ["The moments are spins alone, and a site's is that within a sphere whose radius is about 0.4 of its atom's shortest bond.", "A label such as Co1 counts that element's sites, in the structure's order.", "Moments that are too large can reverse the polarisation's sign, as they do in iron.", "r²SCAN puts the magnetic metals Cr, Fe and Co too low in energy beside many of their compounds, so one that has been made can seem unstable, most of all where that element is among its competing phases.", "In our tests r²SCAN made most magnetic metals' net moments too large, a few by over half. A weak moment can be several times too large, and even a large one may not be real."], "caution": "Some of these results are doubtful; see the notes after them.", "structure": {"origin_choice": 2, "cell": {"a": 3.502, "b": 12.662, "c": 5.676}, "sites": [["Mo", "4e", 0.25, 0.0792, 0.1163], ["Co", "2a", 0.25, 0.25, 0.7128], ["Co", "2b", 0.25, 0.75, 0.9449], ["Co", "4e", 0.25, 0.0403, 0.6233], ["Co", "4e", 0.25, 0.6512, 0.5571], ["P", "2a", 0.25, 0.25, 0.3127], ["P", "4e", 0.25, 0.6157, 0.1832]], "relaxed_in": "r²SCAN", "starting_structure": "a guess, made by putting other elements into another crystal's structure, and relaxing or resizing it with learned potentials"}, "values": {"magnetic_order": "ferromagnetic", "kind_of_order_is_decided_in_this_method": true, "net_moment_μB_per_formula_unit": 6.81, "magnetisation_T": 0.63, "site_moments_μB": {"Mo": 0.1, "Co1": 1.35, "Co2": 0.43, "Co3": 1.53, "Co4": 1.12}, "spin_polarisation_at_fermi_level_percent": -54, "list_of_orders": [{"order": "parallel spins", "energy_meV_per_magnetic_atom": 0}, {"order": "spins opposed in none of the other Co3–Co4 pairs at 2.45 Å, none of the Co3–Co3 pairs at 2.46 Å, all of the Co2–Co4 pairs at 2.53 Å and all of the Co2–Co3 pairs at 4.10 Å", "energy_meV_per_magnetic_atom": 27}, {"order": "spins opposed in all of the other Co3–Co4 pairs at 2.45 Å, all of the Co3–Co3 pairs at 2.46 Å, none of the Co2–Co4 pairs at 2.53 Å and all of the Co2–Co3 pairs at 4.10 Å", "energy_meV_per_magnetic_atom": 53}]}, "ground_state": {"method": "r²SCAN", "program": "dft", "energy_above_hull_meV_per_atom": 94}, "notes_on_the_results": {"notes": ["By their coarse meshes of k-points, the list's energies can be several meV off.", "The polarisation is averaged over about 0.1 eV, and is negative since it favours the minority spin.", "This is the lowest state found from 44 collinear starts. The list's distances and energies, per magnetic atom, are from rougher runs with fewer k-points, on the structure relaxed from parallel spins. With the two compared states relaxed and with the full k-points, the best other state (spins opposed in all of the other Co3–Co4 pairs at 2.45 Å, all of Co3–Co3 at 2.46 Å, none of Co2–Co4 at 2.53 Å and all of Co2–Co3 at 4.10 Å) lies 27 meV per magnetic atom higher. The list leaves out further states, from +59 up. The atoms that count as magnetic here are 5/6 of the Co."]}}